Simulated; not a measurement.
{"formula": "Cs2Rb3LiI6", "space_group": "C2/m", "property": "electric field gradients and quadrupole couplings", "method": {"name": "r²SCAN+rVV10", "program": "dft", "known_error": "In our tests on 74 crystals, 83 quadrupole couplings of various elements lay typically 10% from the measured ones, and within 25% four times in five, though small ones can be far off."}, "notes": ["The gradients are for atoms at rest. Vzz is the tensor's principal value of largest size. A coupling is the size of eQVzz/h, for the isotope's tabulated quadrupole moment Q (Stone, IAEA, INDC(NDS)-0833, 2021). A site's number counts its element's sites in the structure's order.", "Spin–orbit coupling is left out, which can move the gradients at and beside I. In our tests it moved some heavy elements' by next to nothing, and Bi's in Bi₂Se₃ by over half.", "The remaining notes are on the crystal's structure and ground state.", "The gap of a halide in r²SCAN+rVV10 is typically 25 to 35% too narrow, by our tests.", "With spin–orbit coupling a gap in r²SCAN+rVV10 is usually too narrow, so it needn't be nearer the real one than the gap without."], "caution": "Some of these results are doubtful; see the notes after them.", "values": {"sites": {"Cs": {"Vzz_1e21_V_per_m2": 3.11, "asymmetry": 0.54, "isotope": "133Cs", "quadrupole_coupling_size_MHz": 0.258, "highest_NQR_line_MHz": 0.054}, "Rb1": {"Vzz_1e21_V_per_m2": 5.08, "asymmetry": 0.5, "isotope": "87Rb", "quadrupole_coupling_size_MHz": 16.4, "highest_NQR_line_MHz": 8.54}, "Rb2": {"Vzz_1e21_V_per_m2": -1.65, "asymmetry": 0.81, "isotope": "87Rb", "quadrupole_coupling_size_MHz": 5.33, "highest_NQR_line_MHz": 2.95}, "Li": {"Vzz_1e21_V_per_m2": -0.062, "asymmetry": 0.12, "isotope": "7Li", "quadrupole_coupling_size_MHz": 0.06, "highest_NQR_line_MHz": 0.03}, "I1": {"Vzz_1e21_V_per_m2": 8.87, "asymmetry": 0.39, "Vzz_axis": "towards a neighbouring Li", "isotope": "127I", "quadrupole_coupling_size_MHz": 148, "highest_NQR_line_MHz": 43.0}, "I2": {"Vzz_1e21_V_per_m2": 5.9, "asymmetry": 0.46, "Vzz_axis": "towards a neighbouring Li", "isotope": "127I", "quadrupole_coupling_size_MHz": 98.2, "highest_NQR_line_MHz": 28.3}}}, "structure": {"cell": {"a": 9.013, "b": 15.502, "c": 8.731, "beta": 110.13}, "sites": [["Cs", "4g", 0, 0.1642, 0], ["Rb", "2c", 0, 0, 0.5], ["Rb", "4h", 0, 0.3253, 0.5], ["Li", "2b", 0, 0.5, 0], ["I", "4i", 0.3014, 0, 0.2283], ["I", "8j", 0.2674, 0.1513, 0.7554]], "relaxed_in": "r²SCAN+rVV10", "starting_structure": "a calculated one from the Alexandria database"}, "ground_state": {"method": "r²SCAN+rVV10", "program": "dft", "energy_above_hull_meV_per_atom": 71, "magnetic_order": "none"}, "notes_on_the_results": {"notes": ["By Löwdin's projections, I1's p orbital along the axis of Vzz holds 1.87 electrons, and the two across it 1.87 each on average; I2's p orbital along the axis of Vzz holds 1.88 electrons, and the two across it 1.86 each on average. These counts move charge from anions to cations, so they compare only between sites with like neighbours, and to about 0.03 electron. In our tests an imbalance of under 0.2 electron followed the gradient poorly.", "Where the asymmetry is near 1, Vzz's sign and axis say little."]}, "run_times": {"this_property": ["r²SCAN+rVV10 single point with electric field gradients (12 atoms, 80 k-points): 19 s on 16 vCPUs (Intel Xeon).", "r²SCAN+rVV10 single point (12 atoms, 80 k-points): 26 s on 16 vCPUs (Intel Xeon).", "Together these used 12 vCPU-minutes."]}}